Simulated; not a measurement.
{"formula": "Cu2CdGeSeS3", "space_group": "Cm", "property": "effective masses", "method": {"name": "r²SCAN without spin–orbit coupling or phonons, as the bare bands' conductivity masses, averaged over each edge's carriers at 300 K", "program": "The DFT code and BoltzTraP2 26.3.1"}, "notes": ["A carrier's mass is the harmonic mean over directions.", "The distance to the next band is the least at one k-point, among the states within 0.1 eV of the edge.", "The remaining notes are on the crystal's structure and ground state.", "r²SCAN puts Cu's and Ag's filled d levels too high, so such a compound's gap is typically 0.6 to 1.1 eV too narrow, and can close."], "caution": "Some of these results are doubtful; see the notes after them.", "values": {"electron_mass_mₑ": 0.14, "electron_masses_by_direction_mₑ": {"at 7° from the normal to the ab plane": 0.12, "at 7° from a": 0.14, "along b": 0.15}, "electron_density_of_states_mass_mₑ": 0.13, "effective_density_of_conduction_states_at_300_K_per_cm3": 1.1e+18, "conduction_bottom_at": "Γ", "distance_to_the_next_conduction_band_eV": 1.47, "hole_mass_mₑ": 0.9, "hole_masses_by_direction_mₑ": {"along b": 0.77, "at 18° from the normal to the bc plane": 0.8, "at 18° from c": 1.3}, "hole_density_of_states_mass_mₑ": 1.9, "effective_density_of_valence_states_at_300_K_per_cm3": 6.6e+19, "valence_top_at": "Γ", "distance_to_the_next_valence_band_eV": 0.0}, "structure": {"cell": {"a": 7.873, "b": 7.861, "c": 6.582, "beta": 126.18}, "sites": [["Cu", "4b", 0, 0.2353, 0], ["Cd", "2a", 0.4908, 0, 0.4777], ["Ge", "2a", 0.9836, 0, 0.4828], ["Se", "2a", 0.3569, 0, 0.7619], ["S", "2a", 0.8913, 0, 0.7487], ["S", "4b", 0.3561, 0.2742, 0.2184]], "relaxed_in": "r²SCAN", "starting_structure": "a calculated one from the Open Quantum Materials Database"}, "ground_state": {"method": "r²SCAN", "program": "dft", "energy_above_hull_meV_per_atom": 14, "magnetic_order": "none"}, "notes_on_the_results": {"notes": ["The gap of these bands, 0.61 eV, is well under HSE06's with spin–orbit coupling, 1.41, so a light band's mass is probably too light."], "on_the_method": {"known_error": "These bands' gap is far from HSE06's, which our tests don't cover, and a light band's mass can then be off by a factor of two or more."}}, "run_times": {"this_property": ["r²SCAN single point with band energies (8 atoms, 128 k-points, bands at 95 k-points): 21 s on 4 vCPUs (AMD EPYC).", "r²SCAN single point with band energies, 4 runs (8 atoms, 128 k-points): from 11 s (bands at 262 k-points) to 17 s (bands at 320 k-points) on 16 vCPUs (AMD EPYC), summing to 61 s.", "BoltzTraP2, band interpolation and Boltzmann transport (8 atoms, 4 bands, 618 irreducible k-points): 6 s on 4 vCPUs (AMD EPYC).", "Together these used 18 vCPU-minutes."]}}